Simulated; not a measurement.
{"formula": "YCo3B2", "space_group": "P6/mmm", "property": "optical response and colour of a metal", "method": {"name": "r²SCAN", "program": "dft", "known_error": "In our tests on 21 metals, its reflectance near 633 nm missed the measured one by 4 percentage points in the median, but by 19 to 28 in copper, TiN and AuAl₂, and in an earlier test by 38 in VN."}, "notes": ["The spectrum is that of independent particles, without local fields or spin–orbit coupling. The free electrons' damping isn't calculated, but taken as 0.1 eV. The transitions between bands are smeared by 0.1 eV, and their lifetimes, which would smooth peaks and dips, are left out.", "A reflectance is a flat surface's at normal incidence, and the colour is that of its mirror reflection in daylight. They and ε are means over polarisations. The film is free-standing and has that mean ε, and the sunlight is AM1.5G. The sphere is far smaller than the wavelength, and a value for a range is a mean over photon energy.", "These are the figures of the magnetic order that is given, and can change much with that order. The plasma energy and colour can be far off if the moments are false. Its magnetic order, with its orbitals, has less symmetry than the structure, and so adds to any difference between polarisations. Domains, or warmth, would average that part out.", "The lowest plasmon is taken as the first energy at which ε₁ rises through zero with an ε₂ under 2, or under 5 if that zero is sharp. The strongest peak of energy loss can lie far higher. Over 8 eV ε₁ often grazes zero, so the plasmon can be many eV wide, and another zero could have counted. Its energy hasn't been tested against measurement.", "The remaining notes are on the crystal's structure and ground state.", "r²SCAN puts the magnetic metals Cr, Fe and Co too low in energy beside many of their compounds, so one that has been made can seem unstable, most of all where that element is among its competing phases.", "r²SCAN can give a metal moments that are too large, or that the real one lacks, and can choose the wrong order."], "structure": {"cell": {"a": 5.032, "c": 2.942}, "sites": [["Y", "1a", 0, 0, 0], ["Co", "3g", 0.5, 0, 0.5], ["B", "2c", "1/3", "2/3", 0]], "relaxed_in": "r²SCAN", "starting_structure": "a measured one from the Crystallography Open Database"}, "values": {"unscreened_plasma_energy_of_free_electrons_eV": 3.01, "polarisation_of_plasmon_and_onset": "along c", "lowest_plasmon_eV": 13.49, "interband_onset_eV": null, "reflectance_percent": {"450 nm": 47, "550 nm": 52, "633 nm": 55, "650 nm": 56}, "permittivity_at_633_nm": {"ε1": -1.1, "ε2": 20}, "interband_ε2": {"0.5 eV": 51, "0.75 eV": 37, "1 eV": 31, "1.25 eV": 31, "1.5 eV": 29, "2 eV": 20, "3 eV": 12, "5 eV": 10}, "plasmonic_quality_−ε1/ε2_at_633_nm": 0.05, "colour_CIELAB": {"L*": 77, "a*": 0, "b*": 5, "C*": 5}, "sunlight_absorbed_by_an_opaque_piece_percent": 44, "daylight_through_a_10_nm_film_percent": 25, "width_of_hyperbolic_range_eV": null, "absorption_of_a_small_sphere_in_water_um2_per_um3": {"400 to 700 nm": 16, "700 to 1350 nm": 4.7}, "mean_interband_ε2_from_800_to_2500_nm": 34}, "ground_state": {"method": "r²SCAN", "program": "dft", "energy_above_hull_meV_per_atom": 34, "magnetic_order": "antiferromagnetic"}, "notes_on_the_results": {"notes": ["The free electrons' plasma energy is 3.01 eV (2.0 across c and 4.4 along c). The plasmon is given for light polarised along c, where the crystal conducts best. That polarisation's ε₁ first rises through zero at 1.27 eV, but with an ε₂ of 21 that is too damped to count as a plasmon. The lowest zero that is sharp, or has little loss, is the plasmon at 13.49 eV.", "Up to 8 eV, the mean ε₂ of the transitions between bands has a local peak of 11 at 5.1 eV. For light polarised along c, the ε₂ of the transitions between bands is already over 1 at 0.3 eV, the lowest energy that is looked at, so no onset is given. A clear window, in which it stays under 1 just above the plasmon, is looked for only where the plasmon lies under 5 eV.", "At 633 nm, depending on the polarisation, the reflectance runs from 53 to 56%, a contrast of 3 points.", "The absorption of a small sphere of it in water has no strong, clear peak between 0.5 and 5 eV, but rises to 40 μm² per μm³ by 5 eV. The sphere's plasmon needs ε₁ near −3.5 and a small ε₂.", "From 5.63 eV to 8 eV, the highest that is looked at, ε₁ is negative for one polarisation and positive for another, and that is the widest of several such stretches. But to count as hyperbolic it has to be larger in size than ε₂ in both, and no such range is 0.05 eV wide. Within that stretch it comes nearest at 6.76 eV, where ε is 1.9 + 6.1i across c and −3.4 + 7.7i along c.", "The order of its spins splits polarisations that the structure makes alike, so its contrast between polarisations and any hyperbolic range may owe something to that order, and aren't given as values."]}, "run_times": {"this_property": ["r²SCAN single point with independent-particle optics (12 atoms, 850 k-points, 84 empty bands, spin-polarised): 33 min on 16 vCPUs (AMD EPYC)."]}}